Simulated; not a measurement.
{"formula": "Au7In2Ge2", "space_group": "C2/m", "property": "optical response and colour of a metal", "method": {"name": "r²SCAN", "program": "dft", "known_error": "In our tests on 21 metals, its reflectance near 633 nm missed the measured one by 4 percentage points in the median, but by 19 to 28 in copper, TiN and AuAl₂, and in an earlier test by 38 in VN."}, "notes": ["The spectrum is that of independent particles, without local fields or spin–orbit coupling. The free electrons' damping isn't calculated, but taken as 0.1 eV. The transitions between bands are smeared by 0.1 eV, and their lifetimes, which would smooth peaks and dips, are left out.", "A reflectance is a flat surface's at normal incidence, and the colour is that of its mirror reflection in daylight. They and ε are means over polarisations. The film is free-standing and has that mean ε, and the sunlight is AM1.5G. The sphere is far smaller than the wavelength, and a value for a range is a mean over photon energy.", "r²SCAN puts the filled d bands of Au too high, so any transitions from them begin too low, in a true metal by some tenths of an eV.", "The lowest plasmon is taken as the first energy at which ε₁ rises through zero with an ε₂ under 2, or under 5 if that zero is sharp. The strongest peak of energy loss can lie far higher. Over 8 eV ε₁ often grazes zero, so the plasmon can be many eV wide, and another zero could have counted. Its energy hasn't been tested against measurement."], "values": {"unscreened_plasma_energy_of_free_electrons_eV": 5.02, "least_unscreened_plasma_energy_over_polarisations_eV": 4.57, "polarisation_of_plasmon_and_onset": "in the direction in which the crystal conducts best", "lowest_plasmon_eV": 11.16, "interband_onset_eV": null, "reflectance_percent": {"450 nm": 71, "550 nm": 74, "633 nm": 73, "650 nm": 72}, "permittivity_at_633_nm": {"ε1": -19, "ε2": 28}, "interband_ε2": {"0.5 eV": 120, "0.75 eV": 81, "1 eV": 57, "1.25 eV": 46, "1.5 eV": 40, "2 eV": 26, "3 eV": 9.8, "5 eV": 5.0}, "plasmonic_quality_−ε1/ε2_at_633_nm": 0.66, "colour_CIELAB": {"L*": 89, "a*": -1, "b*": 2, "C*": 2}, "sunlight_absorbed_by_an_opaque_piece_percent": 27, "daylight_through_a_10_nm_film_percent": 17, "width_of_hyperbolic_range_eV": 0.0, "absorption_of_a_small_sphere_in_water_um2_per_um3": {"400 to 700 nm": 12, "700 to 1350 nm": 2.9}, "mean_interband_ε2_from_800_to_2500_nm": 64}, "structure": {"cell": {"a": 8.17, "b": 7.787, "c": 6.938, "beta": 100.66}, "sites": [["Au", "2a", 0, 0, 0], ["Au", "4i", 0.21, 0, 0.3825], ["Au", "8j", 0.1098, 0.3075, 0.85], ["In", "4i", 0.2999, 0, 0.7888], ["Ge", "4h", 0, 0.2049, 0.5]], "relaxed_in": "r²SCAN", "starting_structure": "a calculated one from the Alexandria database"}, "ground_state": {"method": "r²SCAN", "program": "dft", "energy_above_hull_meV_per_atom": 47, "magnetic_order": "none"}, "notes_on_the_results": {"notes": ["The free electrons' plasma energy is 5.02 eV (5.7 at 32° from c, 4.7 at 21° from a and 4.6 along b). The plasmon is given for light polarised in the direction in which the crystal conducts best. With the transitions between bands, the lowest plasmon lies at 11.16 eV, where that polarisation's ε₁ rises through zero and ε₂, with the free electrons' part, is 1.6.", "For light polarised in the direction in which the crystal conducts best, the ε₂ of the transitions between bands is already over 1 at 0.3 eV, the lowest energy that is looked at, so no onset is given. A clear window, in which it stays under 1 just above the plasmon, is looked for only where the plasmon lies under 5 eV.", "At 633 nm, depending on the polarisation, the reflectance runs from 67 to 76%, a contrast of 9 points.", "The absorption of a small sphere of it in water has no strong, clear peak between 0.5 and 5 eV, but rises to 104 μm² per μm³ by 5 eV. The sphere's plasmon needs ε₁ near −3.5 and a small ε₂."]}, "run_times": {"this_property": ["r²SCAN single point with independent-particle optics (11 atoms, 288 k-points, 144-point k-mesh for the optics, 158 bands, k·p interpolation between the k-points): 42 s on 16 vCPUs (AMD EPYC)."]}}